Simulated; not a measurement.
{"formula": "MgBeSe2", "space_group": "I-42d", "property": "lattice thermal conductivity", "of": {"temperature_K": 600}, "method": {"name": "the phonons' Boltzmann equation with three-phonon, four-phonon and isotope scattering, and wave-like tunnelling between branches, on forces from r²SCAN", "program": "The DFT code, phono3py 4.13 and FourPhonon 1.3, with our own scripts for the force constants", "known_error": "In our test of r²SCAN near 300 K on 44 crystals that are bonded in three dimensions, it lay typically 13% above single crystals' measured values and 50% above polycrystals', and one in ten was off by a factor of 2."}, "notes": ["Mg and Be are ordered here on sites with like surroundings, over which a real sample may mix them at random. The conductivity is the ordered model's. Scattering by disorder is left out, so the disordered alloy's may be several times lower, above all where it mixes unlike masses.", "The conductivity is a mean over directions, for the perfect lattice as it is at 0 K, whether or not that survives to this temperature.", "The force constants were fitted to the forces in 140 randomly displaced supercells, with Born charges found by perturbation theory with r²SCAN.", "The strongest bonds set the cubic forces' share, which says little of a loosely held atom.", "The carriers' medians are weighted by the heat that each mode carries, and that of the free path needn't be the product of the other two. These medians follow whichever modes still carry the heat, so more scattering can raise them.", "Branches are counted from the lowest at each wavevector.", "The phonons' mesh has 1,210 wavevectors, and a listed mode's share of the heat is that of all its equivalent wavevectors together. The modes nearest Γ also stand for the longer waves that the mesh misses, so their shares, and those of the lowest frequencies, depend on the mesh.", "Tunnelling between branches is in the conductivity, and is left out of the shares of the heat and of the medians.", "The grains' walls are taken to scatter every phonon. The values by axis within one grain have the bulk crystal's tunnelling.", "Wavevectors q are in the reciprocal axes of the conventional cell.", "The remaining notes are on the crystal's structure and ground state.", "The gap in r²SCAN is typically 20 to 30% too narrow, by our tests."], "values": {"conductivity_W_per_m_K": 8.6, "conductivity_by_axis_W_per_m_K": {"a": 8.9, "b": 8.9, "c": 7.8}, "isotopically_pure_conductivity_W_per_m_K": 8.9, "conductivity_in_100_nm_grains_W_per_m_K": 5.3, "conductivity_by_axis_within_one_100_nm_grain_W_per_m_K": {"a": 5.5, "b": 5.5, "c": 4.9}, "frequency_below_which_heat_is_carried_in_100_nm_grains_cm-1": {"50%": 74, "90%": 147}, "percent_of_heat_by_the_lowest_three_branches_in_100_nm_grains": 59, "lattice_thermal_diffusivity_mm2_per_s": 4.6, "isochoric_heat_capacity_MJ_per_m3_K": 1.87, "heat_carriers": {"median_free_path_nm": 48, "median_speed_km_per_s": 2.7, "median_lifetime_ps": 17, "percent_of_heat_capacity_that_carries_half_the_heat": 1.6}, "frequency_below_which_heat_is_carried_cm-1": {"50%": 60, "90%": 136}, "percent_of_heat_by_frequency_cm-1": {"0 to 20": 8, "20 to 40": 22, "40 to 60": 19, "60 to 80": 18, "80 to 100": 7, "100 to 120": 7, "120 to 140": 9, "140 to 160": 5, "over 160": 4}, "percent_of_heat_by_branch": {"1": 28, "2": 22, "3": 22, "4": 2, "5": 5, "6": 4, "7 to 24": 17}, "modes_that_carry_the_most_heat": [{"branch": 1, "at": "q = (1/11, 0, 0)", "equivalent_wavevectors": 4, "frequency_cm-1": 15, "speed_km_per_s": 2.8, "lifetime_ps": 310, "percent_of_heat": 3.9}, {"branch": 3, "at": "q = (1/11, 0, 0)", "equivalent_wavevectors": 4, "frequency_cm-1": 27, "speed_km_per_s": 5.0, "lifetime_ps": 88, "percent_of_heat": 3.7}, {"branch": 3, "at": "q = (1/11, 0, 1/5)", "equivalent_wavevectors": 8, "frequency_cm-1": 44, "speed_km_per_s": 5.2, "lifetime_ps": 33, "percent_of_heat": 2.7}, {"branch": 2, "at": "q = (1/11, 0, 0)", "equivalent_wavevectors": 4, "frequency_cm-1": 18, "speed_km_per_s": 3.2, "lifetime_ps": 130, "percent_of_heat": 2.3}, {"branch": 1, "at": "q = (2/11, 1/11, 1/5)", "equivalent_wavevectors": 16, "frequency_cm-1": 35, "speed_km_per_s": 3.1, "lifetime_ps": 38, "percent_of_heat": 1.7}, {"branch": 3, "at": "q = (1/11, 1/11, 0)", "equivalent_wavevectors": 4, "frequency_cm-1": 39, "speed_km_per_s": 5.0, "lifetime_ps": 45, "percent_of_heat": 1.6}, {"branch": 3, "at": "q = (0, 0, 1/5)", "equivalent_wavevectors": 2, "frequency_cm-1": 28, "speed_km_per_s": 4.5, "lifetime_ps": 75, "percent_of_heat": 1.5}, {"branch": 3, "at": "q = (2/11, 1/11, 1/5)", "equivalent_wavevectors": 16, "frequency_cm-1": 72, "speed_km_per_s": 4.7, "lifetime_ps": 14, "percent_of_heat": 1.4}], "heat_capacity_weighted_anharmonic_linewidth_percent_of_frequency": 1.7, "cubic_forces_at_classical_thermal_displacements_percent_of_harmonic": 26, "four_phonon_percent_of_heat_carrying_phonons_scattering": 14, "tunnelling_percent_of_conductivity": 2}, "structure": {"cell": {"a": 5.644, "c": 10.715}, "sites": [["Mg", "4a", 0, 0, 0], ["Be", "4b", 0, 0, 0.5], ["Se", "8d", 0.2962, 0.25, 0.125]], "relaxed_in": "r²SCAN", "starting_structure": "a calculated one from the Alexandria database"}, "ground_state": {"method": "r²SCAN", "program": "dft", "energy_above_hull_meV_per_atom": 44, "magnetic_order": "none"}, "notes_on_the_results": {"notes": ["The conductivity would be 18% higher without four-phonon scattering, and 1% lower in the relaxation-time approximation.", "Our own correction for the longest sound waves, which phono3py's mesh samples poorly, gives 10% of the conductivity.", "Tunnelling isn't calculated again for the mean values without four-phonon scattering, with one isotope of each element and in grains, but is held at 0.19 W/(m K).", "By the fitted force constants, the lowest optical mode at Γ is 100 cm⁻¹, with 81% of its kinetic energy on Se and 17% on Mg; and the lowest mode of the waves that double the cell, at q = (1/2, 1/2, 0), is 71 cm⁻¹, with 79% of its kinetic energy on Se and 19% on Mg.", "A separate calculation of its harmonic spectrum, by frozen waves, found no imaginary mode at its own wavevectors."]}, "run_times": {"this_property": ["Drawing of randomly displaced supercells: 2 s on 4 vCPUs (AMD EPYC).", "r²SCAN single point, 54 runs: from 7 s (40 atoms, 9 k-points) to 16 s (40 atoms, 12 k-points) on 16 vCPUs, summing to 10 min.", "r²SCAN single point, 90 runs: from 15 s (24 atoms, 12 k-points) to 36 s (32 atoms, 12 k-points) on 4 vCPUs (AMD EPYC), summing to 36 min.", "r²SCAN DFPT permittivity and Born charges with their ground state (8 atoms, 75 k-points, further k-points of its own for the field's response): 27 s on 4 vCPUs (AMD EPYC).", "phono3py and FourPhonon, phonon Boltzmann transport with three-phonon scattering and randomly sampled four-phonon processes, after a fit of force constants to given forces (8 atoms, 1,210 three-phonon q-points): 2.7 min on 16 vCPUs (AMD EPYC).", "Together these used 5.9 vCPU-hours."]}}